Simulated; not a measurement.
{"formula": "LaRh4Cu", "space_group": "P-6m2", "property": "optical response and colour of a metal", "method": {"name": "r²SCAN", "program": "dft", "known_error": "In our tests on 21 metals, its reflectance near 633 nm missed the measured one by 4 percentage points in the median, but by 19 to 28 in copper, TiN and AuAl₂, and in an earlier test by 38 in VN."}, "notes": ["The spectrum is that of independent particles, without local fields or spin–orbit coupling. The free electrons' damping isn't calculated, but taken as 0.1 eV. The transitions between bands are smeared by 0.1 eV, and their lifetimes, which would smooth peaks and dips, are left out.", "A reflectance is a flat surface's at normal incidence, and the colour is that of its mirror reflection in daylight. They and ε are means over polarisations. The film is free-standing and has that mean ε, and the sunlight is AM1.5G. The sphere is far smaller than the wavelength, and a value for a range is a mean over photon energy.", "r²SCAN misplaces the f levels of La, so the transitions from or to them are unreliable.", "The lowest plasmon is taken as the first energy at which ε₁ rises through zero with an ε₂ under 2, or under 5 if that zero is sharp. The strongest peak of energy loss can lie far higher. Over 8 eV ε₁ often grazes zero, so the plasmon can be many eV wide, and another zero could have counted. Its energy hasn't been tested against measurement."], "structure": {"cell": {"a": 5.278, "c": 4.207}, "sites": [["La", "1a", 0, 0, 0], ["Rh", "1c", "1/3", "2/3", 0], ["Rh", "3k", 0.501, 0.499, 0.5], ["Cu", "1e", "2/3", "1/3", 0]], "relaxed_in": "r²SCAN", "starting_structure": "a guess, made by putting other elements into another crystal's structure, and relaxing or resizing it with learned potentials"}, "values": {"unscreened_plasma_energy_of_free_electrons_eV": 4.18, "least_unscreened_plasma_energy_over_polarisations_eV": 3.05, "polarisation_of_plasmon_and_onset": "across c", "lowest_plasmon_eV": 9.92, "interband_onset_eV": null, "reflectance_percent": {"450 nm": 60, "550 nm": 64, "633 nm": 66, "650 nm": 67}, "permittivity_at_633_nm": {"ε1": -9.2, "ε2": 28}, "interband_ε2": {"0.5 eV": 118, "0.75 eV": 56, "1 eV": 47, "1.25 eV": 39, "1.5 eV": 34, "2 eV": 27, "3 eV": 15, "5 eV": 8.1}, "plasmonic_quality_−ε1/ε2_at_633_nm": 0.32, "colour_CIELAB": {"L*": 84, "a*": 0, "b*": 3, "C*": 3}, "sunlight_absorbed_by_an_opaque_piece_percent": 33, "daylight_through_a_10_nm_film_percent": 17, "width_of_hyperbolic_range_eV": 0.0, "absorption_of_a_small_sphere_in_water_um2_per_um3": {"400 to 700 nm": 13, "700 to 1350 nm": 3.6}, "mean_interband_ε2_from_800_to_2500_nm": 52}, "ground_state": {"method": "r²SCAN", "program": "dft", "energy_above_hull_meV_per_atom": 0, "magnetic_order": "none"}, "notes_on_the_results": {"notes": ["The free electrons' plasma energy is 4.18 eV (4.6 across c and 3.1 along c). The plasmon is given for light polarised across c, where the crystal conducts best. With the transitions between bands, the lowest plasmon lies at 9.92 eV, where that polarisation's ε₁ rises through zero and ε₂, with the free electrons' part, is 1.1.", "For light polarised across c, the ε₂ of the transitions between bands is already over 1 at 0.3 eV, the lowest energy that is looked at, so no onset is given. A clear window, in which it stays under 1 just above the plasmon, is looked for only where the plasmon lies under 5 eV.", "The absorption of a small sphere of it in water has no strong, clear peak between 0.5 and 5 eV, but rises to 66 μm² per μm³ by 5 eV. The sphere's plasmon needs ε₁ near −3.5 and a small ε₂.", "From 1.16 eV to 1.78 eV, ε₁ is negative for one polarisation and positive for another. But to count as hyperbolic it has to be larger in size than ε₂ in both, and no such range is 0.05 eV wide. Within that stretch it comes nearest at 1.57 eV, where ε is −12 + 31i across c and 9.7 + 40i along c."]}, "run_times": {"this_property": ["r²SCAN single point with independent-particle optics (6 atoms, 640 k-points, 113 bands, k·p interpolation between the k-points): 74 s on 4 vCPUs (AMD EPYC)."]}}